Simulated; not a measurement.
{"formula": "Sr2Bi2O2Te3", "space_group": "C2/m", "property": "dielectric response", "method": {"name": "r²SCAN perturbation theory for the field, and r²SCAN+rVV10 finite displacements for the vibrations, at 0 K", "program": "dft", "known_error": "In our tests of r²SCAN on salts of Pb or Bi, without spin–orbit coupling, the static permittivity was typically 17% from the measured one and up to 68% (12 crystals), and the electronic permittivity was typically 26% too low where it was over 10 (6 crystals)."}, "notes": ["The indices and the reflectance, at normal incidence, hold well below the gap and above the vibrations, and the polarisability is by Clausius and Mossotti's relation. A single permittivity is a mean over directions, and the single index and the reflectance follow from the mean electronic permittivity. The principal indices are listed lowest first, and the birefringence is their spread.", "Tensors have x along a and y in the plane of a and b, and a Born tensor is that of the atom at its site's listed position, with a row for each direction of the field. An element's sites are numbered in the structure's order.", "The listed frequencies are harmonic, at Γ and transverse, with each degenerate set given once. Stability away from Γ wasn't calculated.", "The remaining notes are on the crystal's structure and ground state.", "Without spin–orbit coupling, the gap in r²SCAN+rVV10 of a compound of Pb, Bi or Po can be far wider than the real one, as it is in PbTe and Bi₂Te₃.", "With spin–orbit coupling a gap in r²SCAN+rVV10 is usually too narrow, so it needn't be nearer the real one than the gap without."], "caution": "Some of these results are doubtful; see the notes after them.", "values": {"static_permittivity": 38.6, "electronic_permittivity": 11.5, "ionic_permittivity": 27.1, "refractive_index": 3.38, "principal_refractive_indices": [2.424, 3.588, 3.95], "birefringence": 1.527, "reflectance_below_the_gap": 0.296, "electronic_polarisability_Å3_per_formula_unit": 46.6, "static_permittivity_tensor": [[26.9, 0, 13.0], [0, 65.9, 0], [13.0, 0, 22.9]], "electronic_permittivity_tensor": [[10.5, 0, 3.3], [0, 15.6, 0], [3.3, 0, 8.2]], "born_charges_e": [{"site": "Sr", "mean": 3.06, "tensor": [[2.66, 0, 0.91], [0, 2.87, 0], [0.17, 0, 3.66]]}, {"site": "Bi", "mean": 5.06, "tensor": [[4.67, 0, 0.65], [0, 7.16, 0], [0.92, 0, 3.36]]}, {"site": "O", "mean": -2.79, "tensor": [[-2.43, 0, 0.45], [0, -2.35, 0], [0.77, 0, -3.58]]}, {"site": "Te1", "mean": -3.72, "tensor": [[-3.79, 0, -1.48], [0, -5.16, 0], [-1.81, 0, -2.21]]}, {"site": "Te2", "mean": -3.47, "tensor": [[-3.0, 0, -1.27], [0, -5.09, 0], [-0.95, 0, -2.33]]}], "infrared_active_frequencies_cm-1": [50, 67, 75, 81, 91, 106, 110, 124, 153, 289, 317, 468], "permittivity_that_each_adds": [4.24, 15.1, 0.9, 1.16, 0.14, 2.92, 0.12, 0.53, 0.27, 0.66, 0.52, 0.56], "other_optical_frequencies_cm-1": [56, 61, 69, 79, 91, 108, 113, 142, 153, 302, 313, 516], "highest_polar_longitudinal_frequency_cm-1": 533}, "structure": {"cell": {"a": 14.221, "b": 4.276, "c": 9.644, "beta": 121.12}, "sites": [["Sr", "4i", 0.1212, 0, 0.4098], ["Bi", "4i", 0.3101, 0, 0.8599], ["O", "4i", 0.3119, 0, 0.6419], ["Te", "2a", 0, 0, 0], ["Te", "4i", 0.3726, 0, 0.2793]], "relaxed_in": "r²SCAN+rVV10", "starting_structure": "a calculated one, made by putting other elements into a structure from the Materials Project or the Crystallography Open Database and relaxing it with the learned potential PET-OMat"}, "ground_state": {"method": "r²SCAN+rVV10", "program": "dft", "energy_above_hull_meV_per_atom": 0, "magnetic_order": "none"}, "notes_on_the_results": {"notes": ["The least direct gap is only 1.45 eV in r²SCAN+rVV10, whose gaps are usually too narrow, and spin–orbit coupling is left out, so the electronic permittivity and the figures that follow from it may be far off.", "Of the 27.1 that the ions add to the mean permittivity, 15.1 comes from the vibration at 67 cm⁻¹ (kinetic energy 62% Te, 22% Bi and 15% Sr), 4.24 from that at 50 cm⁻¹ (70% Te and 26% Sr) and 2.92 from that at 106 cm⁻¹ (55% Te and 39% Bi). The polar vibrations' mean frequency, weighted by what each adds and taken over inverse squares, is 69 cm⁻¹.", "The lowest optical vibration's kinetic energy is 70% Te and 26% Sr, and the highest one's 95% O.", "The structure's symmetry forbids piezoelectricity."]}, "run_times": {"this_property": ["r²SCAN+rVV10 finite-difference Γ-point phonons with their ground state (9 atoms, 108 k-points): 3.8 min on 16 vCPUs (Intel Xeon).", "r²SCAN DFPT permittivity and Born charges with their ground state (9 atoms, 108 k-points, 240-point k-mesh for the density and further k-points of its own for the field's response): 2.6 min on 16 vCPUs (AMD EPYC).", "Together these used 1.7 vCPU-hours."]}}